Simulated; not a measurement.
{"formula": "Mg3Ir4Al", "space_group": "P4/mmm", "property": "Bader charges", "method": {"name": "r²SCAN, with Bader's analysis of the density", "program": "our DFT code", "known_error": "In our tests on over 100 crystals, our DFT code's and VASP's mean charges of an element differed by 0.01 e in the median, and by about 0.3 e at most, in perchlorates, where our DFT code's match a calculation with all the electrons."}, "notes": ["Sites are numbered by element in the order of the structure's list, and are given only where an element's atoms differ by 0.05 e or more.", "A Bader charge is not an oxidation state: in a salt it's usually smaller, and in an alloy it also counts how the atoms share the space.", "Our own script averages the atoms' charges, and gives any maximum of the density on a bond between two like atoms of a non-metal or metalloid to those atoms.", "Electrons between the atoms, as in an electride, count as an atom's unless the density has a maximum there.", "The values leave out spin–orbit coupling."], "values": {"mean_charges_e": {"Mg": 1.62, "Ir": -1.78, "Al": 2.25}, "charges_of_unlike_sites_e": {"Ir1": -1.65, "Ir2": -1.9}, "mean_basin_volumes_Å3": {"Mg": 4.7, "Ir": 24.1, "Al": 4.3}}, "structure": {"cell": {"a": 3.04, "c": 12.444}, "sites": [["Mg", "1a", 0, 0, 0], ["Mg", "2g", 0, 0, 0.2538], ["Ir", "2h", 0.5, 0.5, 0.1279], ["Ir", "2h", 0.5, 0.5, 0.3846], ["Al", "1b", 0, 0, 0.5]], "relaxed_in": "r²SCAN", "starting_structure": "a calculated one from the Alexandria database"}, "ground_state": {"method": "r²SCAN", "program": "our DFT code", "energy_above_hull_meV_per_atom": 57, "magnetic_order": "none"}, "run_times": {"this_property": ["Our DFT code, r²SCAN single point with Bader charges (8 atoms, 768 k-points): 19 s on 4 vCPUs (AMD EPYC)."]}}